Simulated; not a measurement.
{"formula": "Nb3GaSi", "space_group": "Cmmm", "property": "orbital make-up of the electronic states", "method": {"name": "r²SCAN, with Löwdin's projections of the states", "program": "our DFT code", "known_error": "In our tests on 61 crystals, our DFT code and VASP agreed within 0.05 eV on a centre and 1 point on a share nine times in ten, but another choice of orbitals often changes a share by 10 to 60% of itself, and typically moves a centre by 0.1 eV, or by 0.3 for an early metal's d and 0.7 for a metal's p."}, "notes": ["Our DFT code projects the states on free atoms' orbitals, made orthogonal by Löwdin's method, and our own script averages over energy, so counts and shares are approximate.", "A shell's centre is the mean energy of the middle 80% of its filled states, over all its element's atoms, and its marks are the means around their 10% and 90% points. Its count includes its share of the bonds, so a formally empty shell has one too.", "Energies are from the Fermi level, and states are counted down to −17 eV. A shell may have gaps between its marks, so its centre is a mean and needn't be a level. Weight in a distant band can pull a mark far out, and the centre too.", "Densities of states are of both spins, and are converged to about 5%, except beside narrow peaks and in dips. Those at the Fermi level are averaged over about 0.1 eV, so beside a steep edge they take in its tail.", "The rest of the states lies in shells that aren't named, such as most elements' outer s, or in no orbital, as between the atoms. Most metals' empty p shells aren't projected on, so their neighbours' counts and shares take in part of that weight."], "values": {"filled_shells": {"Nb 4d": {"electrons_per_atom": 4.3, "centre_eV": -2.41, "lower_mark_eV": -5.7, "upper_mark_eV": -0.8}, "Ga 4s": {"electrons_per_atom": 1.0, "centre_eV": -7.43, "lower_mark_eV": -9.3, "upper_mark_eV": -4.2}, "Ga 4p": {"electrons_per_atom": 2.3, "centre_eV": -3.16, "lower_mark_eV": -6.7, "upper_mark_eV": -1.4}, "Si 3p": {"electrons_per_atom": 2.7, "centre_eV": -4.0, "lower_mark_eV": -6.7, "upper_mark_eV": -2.2}}, "states_at_the_fermi_level_per_eV_per_atom": 0.35, "mean_states_per_eV_per_atom_in_ranges_from_the_fermi_level": {"−1.5 to 0 eV": 0.52, "−0.3 to 0 eV": 0.33, "0 to 0.3 eV": 0.43, "0 to 1.5 eV": 0.59}, "shares_at_the_fermi_level_percent": {"Nb 4d": 87, "Ga 4p": 5, "Si 3p": 3, "the rest": 5}, "states_at_the_fermi_level_per_eV_per_atom_of_its_element": {"Nb 4d": 0.51, "Ga 4s": 0.005, "Ga 4p": 0.092, "Si 3p": 0.05}}, "structure": {"cell": {"a": 9.596, "b": 9.717, "c": 3.495}, "sites": [["Nb", "4e", 0.25, 0.25, 0], ["Nb", "4h", 0.1668, 0, 0.5], ["Nb", "4j", 0, 0.3179, 0.5], ["Ga", "4g", 0.3731, 0, 0], ["Si", "4i", 0, 0.1248, 0]], "relaxed_in": "r²SCAN", "starting_structure": "a calculated one, made by putting other elements into a structure from the Materials Project or the Crystallography Open Database and relaxing it with the learned potential PET-OMat"}, "ground_state": {"method": "r²SCAN", "program": "our DFT code", "energy_above_hull_meV_per_atom": 2, "magnetic_order": "none"}, "notes_on_the_results": {"notes": ["Within 1.5 eV of the Fermi level the density of states, per eV and atom and averaged over about 0.1 eV, is highest (0.84) at −1.15 eV. Within 1.5 eV of the Fermi level it is lowest (0.30) at −0.35 eV."]}, "run_times": {"this_property": ["Our DFT code, r²SCAN single point with density of states (10 atoms, 250 k-points, 1,900-point k-mesh for the density of states): 32 s on 16 vCPUs (AMD EPYC)."]}}